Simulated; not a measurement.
{"formula": "RbLiLa2Se4", "space_group": "Cmcm", "property": "phonon spectrum", "method": {"name": "harmonic phonons by finite displacements in r²SCAN+rVV10", "program": "The DFT code for the forces and phonopy 4.13 for the interpolation, with our own scripts for the force constants and sums", "known_error": "In our tests of r²SCAN on insulators without moments, the highest optical frequency at Γ, without any longitudinal shift, was typically 1.3% from the measured one (91 crystals) and the entropy at 298 K 1.2% (62), with nine in ten within about 6 and 4%, but one soft polar mode was 30% too low."}, "notes": ["The force constants are from frozen waves at 6 distinct wavevectors, on a superlattice that is at least 8 Å across.", "The LO–TO splitting is from Born charges and ε∞ found by perturbation theory with r²SCAN.", "On a superlattice under 10 Å across the displacements may be off by 5% or more, since it has few of the long waves on which they rest.", "The sums over the modes are given whether or not the crystal survives to each temperature, and leave out anharmonicity and thermal expansion.", "An instability between the calculated wavevectors could be missed, as could a weak one to a uniform strain.", "The Debye temperature is that of a Debye spectrum with the same mean frequency, and can lie far from the usual one, which rests on the sound waves.", "The dispersion's lines are in the reciprocal axes of the conventional cell, and run from Γ up to the wave that doubles the primitive cell. A point with * is interpolated, which is least sure for the lowest branches, and can make a real mode imaginary. At ζ = 0 the longitudinal modes have their shift for that direction. On a superlattice under 10 Å across, a low mode with * can be off by half or more, as one was in our test of HfVGe.", "Wavevectors q are in the reciprocal axes of the conventional cell. After ≡ comes the shortest equivalent one.", "The remaining notes are on the crystal's structure and ground state.", "The gap in r²SCAN+rVV10 is typically 20 to 30% too narrow, by our tests."], "structure": {"cell": {"a": 4.391, "b": 14.599, "c": 14.989}, "sites": [["Rb", "4c", 0, 0.1078, 0.25], ["Li", "4c", 0, 0.8358, 0.25], ["La", "8f", 0, 0.3662, 0.0606], ["Se", "4a", 0, 0, 0], ["Se", "4c", 0, 0.4253, 0.25], ["Se", "8f", 0, 0.2624, 0.6113]], "relaxed_in": "r²SCAN+rVV10", "starting_structure": "a calculated one from the Alexandria database"}, "values": {"has_imaginary_modes": false, "highest_frequency_cm-1": 394, "optical_frequencies_at_gamma_cm-1": [26, 39, 51, 56, 58, 58, 60, 67, 68, 73, 76, 78, 83, 87, 96, 98, 101, 106, 107, 118, 119, 126, 127, 130, 130, 132, 133, 137, 138, 139, 141, 150, 155, 156, 163, 172, 178, 190, 192, 327, 329, 342, 342, 383, 394], "frequencies_at_zone_boundary_cm-1": {"q = (0, 0, 1/2)": [18, 18, 24, 24, 39, 39, 55, 55, 62, 62, 68, 68, 77, 77, 77, 77, 97, 97, 99, 99, 106, 106, 115, 115, 126, 126, 130, 130, 133, 133, 138, 138, 143, 143, 151, 151, 168, 168, 180, 180, 204, 204, 328, 328, 342, 342, 394, 394], "q = (1, 0, 0) ≡ (0, 1, 0)": [30, 38, 48, 50, 52, 52, 52, 56, 57, 58, 62, 63, 63, 64, 73, 80, 91, 96, 96, 97, 99, 103, 120, 120, 127, 128, 130, 130, 133, 133, 133, 139, 145, 147, 148, 156, 164, 179, 185, 185, 186, 194, 331, 333, 342, 342, 383, 389], "q = (1, 0, 1/2) ≡ (0, 1, 1/2)": [31, 31, 49, 49, 51, 51, 58, 58, 60, 60, 60, 60, 64, 64, 80, 80, 87, 87, 96, 96, 103, 103, 117, 117, 127, 127, 130, 130, 133, 133, 136, 136, 147, 147, 157, 157, 166, 166, 184, 184, 194, 194, 331, 331, 342, 342, 387, 387], "q = (1/2, 1/2, 0)": [47, 53, 54, 60, 61, 68, 68, 71, 74, 77, 78, 79, 79, 86, 90, 91, 96, 98, 106, 106, 109, 111, 118, 123, 127, 129, 132, 133, 137, 138, 141, 143, 144, 144, 155, 158, 161, 161, 169, 171, 173, 177, 314, 314, 361, 361, 388, 389], "q = (1/2, 1/2, 1/2)": [49, 49, 58, 58, 65, 65, 67, 67, 76, 76, 77, 77, 83, 83, 95, 95, 100, 100, 103, 103, 110, 110, 117, 117, 128, 128, 135, 135, 138, 138, 139, 139, 147, 147, 156, 156, 161, 161, 168, 168, 177, 177, 314, 314, 361, 361, 389, 389]}, "dispersion_cm-1": {"(ζ, 0, 0)": {"ζ = 0": [0, 0, 0, 26, 39, 51, 56, 58, 58, 60, 67, 68, 73, 76, 78, 83, 87, 97, 98, 101, 106, 107, 118, 119, 126, 127, 130, 132, 133, 137, 138, 139, 141, 150, 155, 156, 163, 172, 178, 190, 192, 198, 327, 329, 342, 352, 383, 394], "ζ = 1/2*": [47, 53, 54, 60, 66, 66, 67, 71, 74, 75, 76, 76, 83, 86, 89, 92, 93, 103, 105, 107, 108, 113, 119, 122, 127, 129, 132, 133, 138, 138, 140, 142, 144, 146, 152, 155, 161, 168, 168, 170, 172, 178, 314, 314, 361, 361, 388, 389], "ζ = 1": [30, 38, 48, 50, 52, 52, 52, 56, 57, 58, 62, 63, 63, 64, 73, 80, 91, 96, 96, 97, 99, 103, 120, 120, 127, 128, 130, 130, 133, 133, 133, 139, 145, 147, 148, 156, 164, 179, 185, 185, 186, 194, 331, 333, 342, 342, 383, 389]}, "(0, ζ, 0)": {"ζ = 0": [0, 0, 0, 26, 39, 51, 57, 58, 58, 60, 67, 68, 73, 76, 78, 83, 88, 96, 98, 101, 106, 107, 119, 125, 126, 127, 130, 130, 132, 133, 137, 138, 139, 150, 155, 155, 163, 172, 178, 185, 190, 197, 329, 335, 342, 342, 383, 394], "ζ = 1/2*": [20, 28, 37, 38, 46, 47, 49, 54, 56, 61, 67, 68, 70, 72, 72, 88, 88, 96, 98, 98, 100, 107, 119, 122, 126, 127, 130, 130, 133, 133, 134, 141, 143, 145, 151, 158, 160, 177, 183, 184, 192, 192, 330, 334, 342, 342, 383, 391], "ζ = 1": [30, 38, 48, 50, 52, 52, 52, 56, 57, 58, 62, 63, 63, 64, 73, 80, 91, 96, 96, 97, 99, 103, 120, 120, 127, 128, 130, 130, 133, 133, 133, 139, 145, 147, 148, 156, 164, 179, 185, 185, 186, 194, 331, 333, 342, 342, 383, 389]}, "(0, 0, ζ)": {"ζ = 0": [0, 0, 0, 28, 39, 51, 56, 58, 60, 63, 67, 68, 73, 76, 78, 83, 87, 96, 98, 101, 106, 107, 118, 119, 126, 127, 130, 130, 132, 133, 138, 139, 139, 141, 150, 156, 163, 172, 177, 190, 192, 210, 327, 329, 342, 342, 394, 394], "ζ = 1/4*": [10, 12, 20, 26, 34, 53, 56, 56, 57, 66, 66, 67, 74, 77, 78, 81, 92, 96, 98, 102, 106, 106, 116, 118, 126, 127, 130, 130, 132, 133, 138, 139, 140, 142, 150, 154, 165, 171, 178, 185, 198, 208, 328, 329, 342, 342, 394, 394], "ζ = 1/2": [18, 18, 24, 24, 39, 39, 55, 55, 62, 62, 68, 68, 77, 77, 77, 77, 97, 97, 99, 99, 106, 106, 115, 115, 126, 126, 130, 130, 133, 133, 138, 138, 143, 143, 151, 151, 168, 168, 180, 180, 204, 204, 328, 328, 342, 342, 394, 394]}}, "density_of_states": {"bin_width_cm-1": 20, "percent_of_modes": [0, 2, 10, 15, 10, 11, 14, 13, 7, 4, 0, 0, 0, 0, 0, 2, 2, 3, 1, 4]}, "mean_frequency_cm-1": 140, "mean_frequency_by_element_cm-1": {"Rb": 70, "Li": 343, "La": 110, "Se": 121}, "debye_temperature_of_the_mean_frequency_K": 268, "widest_gap_cm-1": 104, "branch_groups": [{"branches": 42, "range_cm-1": [0, 210], "kinetic_energy_percent": {"Se": 57, "La": 28, "Rb": 14}}, {"branches": 2, "range_cm-1": [314, 335], "kinetic_energy_percent": {"Li": 93}}, {"branches": 2, "range_cm-1": [342, 361], "kinetic_energy_percent": {"Li": 96}}, {"branches": 2, "range_cm-1": [383, 394], "kinetic_energy_percent": {"Li": 97}}], "zero_point_energy_meV_per_atom": 26.0, "vibrational_free_energy_meV_per_atom": {"50 K": 25, "100 K": 19, "200 K": -6, "298 K": -42, "600 K": -196, "1000 K": -460}, "vibrational_entropy_J_per_K_mol_atoms": {"50 K": 6.2, "100 K": 16.3, "200 K": 30.6, "298 K": 39.8, "600 K": 56.8, "1000 K": 69.4}, "isochoric_heat_capacity_J_per_K_mol_atoms": {"50 K": 10.7, "100 K": 18.1, "200 K": 22.5, "298 K": 23.7, "600 K": 24.6, "1000 K": 24.8}, "isochoric_specific_heat_at_298_K_J_per_g_K": 0.277, "mean_on_site_force_constant_N_per_m": {"Rb": 27, "Li": 50, "La": 117, "Se": 78}, "rms_displacement_along_one_axis_at_298_K_Å": {"Rb": 0.149, "Li": 0.131, "La": 0.095, "Se": 0.111}, "rms_displacement_along_one_axis_at_0_K_Å": {"Rb": 0.055, "Li": 0.088, "La": 0.037, "Se": 0.046}, "rms_displacement_by_axis_at_298_K_Å": {"Rb": {"a": 0.131, "b": 0.133, "c": 0.178}, "Li": {"a": 0.126, "b": 0.147, "c": 0.118}, "La": {"a": 0.086, "b": 0.099, "c": 0.098}, "Se": {"a": 0.098, "b": 0.113, "c": 0.121}}}, "ground_state": {"method": "r²SCAN+rVV10", "program": "dft", "energy_above_hull_meV_per_atom": 4, "magnetic_order": "none"}, "notes_on_the_results": {"notes": ["The optical frequencies at Γ are without the shift of the longitudinal modes, which takes none above the highest.", "The zone's boundary is listed only where a wave doubles the cell. The softest mode there has 48% of its kinetic energy on Se and 42% on La, and moves the atoms mostly along b. Se moves furthest."]}, "run_times": {"this_property": ["r²SCAN+rVV10 single point, 74 runs: from 15 s (16 atoms, 64 k-points) to 99 s (32 atoms, 32 k-points) on 16 vCPUs, summing to 63 min.", "r²SCAN DFPT permittivity and Born charges with their ground state (16 atoms, 40 k-points, further k-points of its own for the field's response): 33 s on 16 vCPUs (AMD EPYC).", "phonopy, phonon spectrum and thermal properties from given force constants (16 atoms): 3 s on 4 vCPUs (AMD EPYC).", "phonopy, phonon density of states from given force constants (16 atoms): 2 s on 4 vCPUs (AMD EPYC).", "phonopy, phonon dispersion from given force constants (16 atoms): 1 s on 4 vCPUs (AMD EPYC).", "Together these used 17 vCPU-hours."]}}